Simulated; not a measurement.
{"formula": "MnNiSb", "space_group": "F-43m", "property": "the band gap in LAK, TASK, mTASK or HLE17, semilocal stand-ins for a hybrid", "method": {"name": "a meta-GGA made for gaps, starting from the crystal as relaxed in r²SCAN", "program": "VASP 6.6.1", "settings": {"functional": "mTASK"}, "run_in": "mTASK", "in_general": "Each meta-GGA is self-consistent on the ground state's structure and magnetic order, without spin–orbit coupling. In our tests against measured gaps, mean errors for s–p semiconductors and wide-gap insulators were: TASK +0.1 and −0.5 eV, mTASK +0.4 and +0.5, LAK −0.2 and −2.4, HLE17 −0.3 and −1.7, and r²SCAN −0.6 and −2.5. All were low for oxides with empty d shells, and TASK averaged −0.7 in oxides and fluorides. VASP gives the levels, and our own scripts find the band edges. Any check in GPAW calls Libxc through a wrapper of our own for LAK and HLE17, and makes some of its PAW files afresh."}, "values": {"band_gap_in_mTASK_in_eV": 0, "excess_of_the_least_direct_gap_over_the_band_gap_in_mTASK_in_eV": null}, "structure": {"cell": {"a": 5.89}, "sites": [["Mn", "4a", 0, 0, 0], ["Ni", "4c", 0.25, 0.25, 0.25], ["Sb", "4b", 0.5, 0.5, 0.5]], "relaxed_in": "r²SCAN", "starting_structure": "a measured one from the Crystallography Open Database"}, "notes_on_the_results": {"notes": ["Band gap in mTASK, by VASP, on the structure and in the magnetic order that r²SCAN gave: none, so it is a metal. It keeps the ground state's symmetry and order of moments, so a gapped state with the orbitals or the charges ordered otherwise would be missed.", "Band gap in r²SCAN itself, by our DFT code in the ground state: none, so it is a metal.", "Moments within atomic spheres in mTASK: Mn 4.21 μB (r²SCAN has 3.88), Ni 0.04 μB (r²SCAN has 0.18)."]}, "run_times": {"this_calculation": ["VASP, mTASK ground state and band-edge search, including its r²SCAN start (3 atoms, 432 k-points, spin-polarised): 2.0 min on 16 vCPUs (AMD EPYC)."]}}